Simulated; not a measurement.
{"material": "amorphous WO₃", "defect": "H in place of O", "method": "These results are calculated by density functional theory, in the hybrid HSE06 unless a key names another functional. The film is modelled by 6 periodic cells, with no surface, which were chosen from 7 for a low energy and a wide gap. First the learned potential PET-MAD-S 1.6 quenched them from the melt at about 70 K/ps, with springs to keep hot anions from pairing. r²SCAN then aged each by keeping whichever of over 100 local disturbances lowered it, and r²SCAN+rVV10 relaxed it to zero stress. Plain r²SCAN then relaxed its atoms once more. Each site is a random O atom of a cell. The film only relaxes about the defect, and isn't melted or annealed with it, so an impurity that was there during growth may be bonded otherwise. Our plane-wave PAW DFT code relaxed each charge at fixed volume and spin, first in r²SCAN (500 eV) from distorted starts and from the neighbouring charges' structures, and then in HSE06 (450 eV) from the best of those, at Γ. Spin–orbit coupling and zero-point motion are left out. Charged cells have Kumagai and Oba's correction, and vertical levels that of Gake et al., both in our own code, with the film's dielectric constants from perturbation theory in r²SCAN, at Γ in one to three of its cells.", "known_error": "In our tests, mostly on vacancies, H and main-group guests in oxides and nitrides, a site's thermodynamic level in HSE06 moved by 0.05 eV in VASP at the same structures (root mean square), by 0.2 in a cell four times as large, and by 0.2 with 60% more starts, which moved a mean of six sites by 0.1. Most hardly moved, and a few by 1 eV or more. Those starts moved HSE06's vertical levels by 0.4 eV, and formation energies in both HSE06 and r²SCAN by 0.2, apart from two sites in Si₃N₄. Where we compared them, HSE06's gaps of such cells lay from about 1.5 eV under measured ones (SiO₂ and AlN) to about 1 over (Nb₂O₅), so whether a level near an edge is in a real film's gap isn't settled.", "check_against_measurements": "In HSE06, eleven vertical levels in amorphous oxides were 0.9 eV from measured absorption, photoemission and detrapping energies (root mean square), which misses our bar of 0.6, though an absorption also has the attraction that these leave out. The error in a change was 1.2 eV, against 2.1 for predicting none. HSE06's thermodynamic levels in two silicate glasses failed against redox potentials in melts: under 80% of pairs were in order, and changes were worse than predicting none. A melt compensates each charge and these cells don't, and the errors follow the defect's charge, by about 1 eV for each unit.", "definitions": "A level is the Fermi level at which two relaxed charges are equal in energy, whatever barrier lies between them. A vertical level keeps the atoms of its first charge, and has no attraction between electron and hole. Each method's edges are its own highest filled and lowest empty levels of the same cell with nothing added. They can be tail states, and they and the film's own traps can lie on the miscoordinated atoms that a fast quench leaves. U is the level at which a charge gains an electron less that at which it loses one. It is given only at sites where every carrier is on or beside the defect, so its mean needn't be the difference of the mean levels. A carrier counts as spread if under about half of it lies in a sphere of 15 atoms' volume. So small a cell can't hold a shallow, hydrogen-like state. A state with no unpaired electron is spin-restricted. Each method has its own state of each charge, which is the lowest that it found, except that one with a spread carrier has to be 0.7 eV lower to count, and one with a carrier trapped elsewhere 0.5 eV. Charges that weren't tried can be lower, as the film itself can trap further carriers. A bond is any contact within 0.45 Å of the covalent radii's sum that no third atom bridges at over 80°. Formation energies have the Fermi level at the method's own valence edge, and exchange atoms with H₂ molecules and O₂ molecules. They leave out what the glass itself gained, where undoing the defect shows a gain. An atom's spin or share is that in its Voronoi cell.", "charges_tried": ["+1", "0", "−1"], "site": "2 of 6", "place_angstrom": [-1.84, 11.45, 8.54], "bonds_of_the_O_that_was_there_in_r2scan": "W at 1.83, W at 1.94 Å", "the_host_cells_atoms_by_number_of_bonds_in_r2scan": {"O": {"1": 19, "2": 58, "3": 4}, "W": {"5": 15, "6": 12}}, "structure_before_relaxing_made_from_the_r2scan_host": {"lattice_angstrom": [[9.794, -2.125, -1.981], [-2.135, 13.825, -0.435], [-2.049, -0.356, 15.87]], "positions_angstrom": {"O1": [0.78, 3.39, 9.56], "O2": [3.49, 8.09, 4.12], "O3": [7.04, 2.74, 9.49], "O4": [1.78, 6.83, 13.03], "O5": [-0.27, 7.88, 4.5], "O6": [2.2, 2.24, 11.39], "O7": [0.36, 8.74, 12.01], "O8": [5.17, 2.15, 13.73], "O9": [0.74, 8.05, 9.53], "O10": [2.7, 1.98, 8.86], "O11": [0.16, 4.12, 12.23], "O12": [7.6, 4.04, 3.63], "O13": [1.6, 5.73, 10.34], "O14": [3.06, 12.86, 13.17], "O15": [6.7, 0.85, 7.59], "O16": [-3.79, 3.27, 6.78], "O17": [1.76, 8.35, 6.34], "O18": [1.14, 0.55, 2.62], "O19": [4.11, 7.85, 7.88], "O20": [4.82, 11.45, 7.98], "O21": [-0.67, 11.83, 12.25], "O22": [6.52, 8.84, 3.23], "O23": [2.65, 3.65, 4.34], "O24": [5.3, 9.58, 9.91], "O25": [6.31, 9.47, 0.43], "O26": [5.66, 7.58, 5.26], "O27": [7.62, 1.53, 2.69], "O28": [-0.51, 7.17, 7.31], "O29": [4.57, 9.78, -1.5], "O30": [6.61, 11.49, 11.21], "O31": [6.63, 1.05, 11.46], "O32": [2.16, 10.66, 11.9], "O33": [4.09, 12.03, 10.43], "O34": [2.71, 9.66, 9.32], "O35": [6.29, 10.6, 5.08], "O36": [6.04, -1.4, 5.83], "O37": [7.24, 10.96, 8.69], "O38": [0.91, 2.49, 6.71], "O39": [-0.95, 12.37, 6.04], "O40": [4.49, 6.76, 13.22], "O41": [4.12, 0.53, 11.91], "O42": [4.49, 6.75, 10.45], "O43": [-1.43, 12.28, 0.73], "O44": [1.27, 5.13, 7.83], "O45": [3.73, 10.32, 1.22], "O46": [3.11, 4.63, 12.0], "O47": [4.05, 9.77, 6.14], "O48": [-1.33, 9.64, 6.51], "O49": [4.67, 7.76, 1.75], "O50": [3.35, -2.22, 14.69], "O51": [6.8, 6.34, 3.0], "O52": [5.23, 2.81, 2.49], "O53": [-1.17, 12.67, 15.07], "O54": [3.34, 6.13, 5.99], "O55": [4.64, 10.45, 12.72], "O56": [8.07, -0.23, 9.7], "O57": [1.12, 7.19, -2.17], "O58": [-1.34, 3.92, 7.62], "O59": [4.84, 0.87, 9.53], "O60": [8.77, 12.58, -2.27], "O61": [6.22, 11.8, -0.82], "O62": [7.95, -0.48, 4.18], "O63": [2.14, -0.45, 10.26], "O64": [5.45, 3.62, 5.12], "O65": [0.21, 10.73, 9.99], "O66": [8.89, 9.77, 1.45], "O67": [9.02, -2.04, 2.27], "O68": [4.41, 5.65, 3.75], "O69": [6.64, -0.77, 1.62], "O70": [-0.5, 9.56, 14.3], "O71": [-0.48, 2.97, 0.3], "O72": [-2.44, 10.33, 10.89], "O73": [-2.66, 11.1, 14.05], "O74": [-1.06, 5.86, 9.65], "O75": [9.3, 0.35, 1.03], "O76": [1.97, 3.11, 1.66], "O77": [3.4, 3.76, 6.96], "O78": [1.06, 7.68, 15.47], "O79": [2.87, 8.23, 11.2], "O80": [6.25, 12.9, 6.28], "W81": [-1.37, 7.89, 5.78], "W82": [4.08, 8.39, 9.59], "W83": [7.8, 10.71, 0.57], "W84": [3.86, 4.46, 5.2], "W85": [0.3, 6.44, 8.84], "W86": [5.02, 11.34, 6.17], "W87": [3.14, 0.95, 10.46], "W88": [7.45, 0.43, 5.83], "W89": [0.37, 7.89, 13.74], "W90": [-0.54, 11.38, 13.96], "W91": [6.66, 1.11, 9.43], "W92": [7.64, 9.24, 4.65], "W93": [8.11, -0.36, 2.34], "W94": [3.12, 11.07, 13.69], "W95": [0.65, 2.07, 1.54], "W96": [-1.53, 11.64, 10.33], "W97": [1.44, 4.02, 11.14], "W98": [1.84, 3.31, 7.85], "W99": [6.46, 2.58, 3.63], "W100": [1.38, 9.58, 10.7], "W101": [4.5, 9.05, 0.44], "W102": [3.37, 8.0, 5.96], "W103": [5.62, 11.82, 9.71], "W104": [3.34, 6.47, 12.02], "W105": [5.26, 7.28, 3.53], "W106": [-3.26, 12.57, 14.91], "W107": [5.8, 0.74, 13.03], "H108": [-1.84, 11.45, 8.54]}}, "gap_in_hse06_ev": 3.94, "gap_in_r2scan_ev": 2.89, "levels": [{"charges": "+1/0", "above_valence_edge_in_hse06_ev": 3.61, "below_conduction_edge_in_hse06_ev": 0.32, "above_valence_edge_in_r2scan_ev": 2.79, "notes_on_hse06": ["Here the spin changes on the atoms beside the H, and hardly on the H itself."]}, {"charges": "0/−1", "above_valence_edge_in_hse06_ev": 3.52, "below_conduction_edge_in_hse06_ev": 0.42, "above_valence_edge_in_r2scan_ev": 2.88, "notes_on_hse06": ["Here a carrier lies mainly on the film's atoms beyond the defect's first neighbours at charge −1, in a trap that the film has anyway or that the defect made."]}, {"charges": "+1/−1", "above_valence_edge_in_hse06_ev": 3.57, "below_conduction_edge_in_hse06_ev": 0.37, "above_valence_edge_in_r2scan_ev": 2.83, "notes_on_hse06": ["Here a carrier lies mainly on the film's atoms beyond the defect's first neighbours at charge −1, in a trap that the film has anyway or that the defect made."]}], "vertical_levels": [{"from_charge": "0", "to_charge": "+1", "above_valence_edge_in_hse06_ev": 2.14, "below_conduction_edge_in_hse06_ev": 1.8}], "states_in_hse06": [{"charge": "+1", "unpaired_electrons": 0, "lowest_of_the_charges_tried_at_fermi_levels": "below 3.57 eV", "formation_energy_in_hse06_ev": 0.43, "formation_energy_in_r2scan_ev": 1.36, "correction_included_in_hse06_ev": -0.01, "bonds_of_the_added_H": "W at 1.75, W at 2.26 Å", "unpaired_electrons_tried_in_either_method": [0], "starts": {"HSE06": 2, "r²SCAN": 7}, "largest_force_ev_per_angstrom": 0.023, "relaxed_positions_of_atoms_that_moved_over_0.15_angstrom": {"O5": [-0.37, 7.95, 4.6], "O23": [2.5, 3.71, 4.39], "O35": [6.41, 10.29, 5.65], "O39": [-1.03, 12.29, 6.18], "O48": [-1.48, 9.56, 6.76], "O64": [5.31, 3.6, 5.03], "O72": [-2.5, 10.45, 10.28], "W92": [7.51, 9.15, 4.66], "W105": [5.15, 7.17, 3.48], "H108": [-1.28, 11.79, 8.6]}}, {"charge": "0", "unpaired_electrons": 1, "carriers": "on or beside the defect", "formation_energy_in_hse06_ev": 4.04, "formation_energy_in_r2scan_ev": 4.15, "bonds_of_the_added_H": "W at 1.77, W at 2.00 Å", "atoms_with_most_spin": [{"atom": "W96", "spin": 0.66, "from_the_added_atom_angstrom": 1.8, "bonds": "O at 1.67, H at 1.77, O at 1.96, O at 1.99, O at 2.06, O at 2.27 Å"}], "other_minima": [{"uncorrected_energy_over_this_in_hse06_ev": -0.14, "unpaired_electrons": 1, "carriers": "some trapped elsewhere in the film"}], "unpaired_electrons_tried_in_either_method": [1], "starts": {"HSE06": 3, "r²SCAN": 10}, "largest_force_ev_per_angstrom": 0.018, "relaxed_positions_of_atoms_that_moved_over_0.15_angstrom": {"O1": [0.67, 3.27, 9.6], "O3": [6.75, 2.62, 9.35], "O4": [1.81, 6.75, 13.19], "O6": [2.02, 2.06, 11.41], "O7": [0.52, 8.71, 12.11], "O11": [-0.04, 3.9, 12.32], "O12": [7.49, 4.07, 3.78], "O13": [1.36, 5.58, 10.52], "O15": [6.59, 0.69, 7.49], "O17": [1.71, 8.5, 6.26], "O18": [1.18, 0.78, 2.62], "O19": [3.94, 7.55, 7.79], "O20": [4.72, 11.72, 7.93], "O21": [-0.79, 11.72, 12.23], "O22": [6.53, 8.91, 3.4], "O23": [2.46, 3.65, 4.32], "O24": [5.5, 8.65, 9.89], "O25": [6.43, 9.61, 0.47], "O26": [5.55, 7.43, 5.3], "O29": [4.71, 9.87, -1.44], "O30": [6.85, 11.56, 11.2], "O32": [2.39, 10.55, 11.89], "O33": [4.41, 11.43, 10.33], "O34": [2.87, 9.42, 9.38], "O35": [6.52, 10.35, 5.67], "O36": [6.09, -1.54, 5.72], "O37": [7.03, 10.73, 8.63], "O38": [0.88, 2.4, 6.85], "O40": [4.53, 6.44, 13.12], "O42": [4.15, 6.2, 10.35], "O43": [-1.29, 12.47, 0.79], "O44": [1.2, 5.08, 7.97], "O45": [3.87, 10.41, 1.29], "O46": [2.87, 4.41, 12.15], "O48": [-1.39, 9.56, 6.75], "O49": [4.79, 7.84, 1.78], "O50": [3.41, -2.22, 14.52], "O53": [-1.03, 12.72, 15.04], "O54": [3.04, 6.13, 5.8], "O55": [4.81, 10.58, 12.74], "O59": [4.73, 0.61, 9.49], "O60": [8.9, 12.72, -2.28], "O62": [7.86, -0.43, 4.03], "O64": [5.24, 3.64, 5.06], "O65": [0.39, 10.63, 10.09], "O66": [8.95, 10.07, 1.53], "O67": [9.01, -1.82, 2.2], "O69": [6.66, -0.57, 1.39], "O72": [-2.28, 10.1, 10.16], "O74": [-1.21, 5.91, 9.7], "O75": [9.27, 0.52, 0.92], "O76": [1.98, 3.31, 1.58], "O78": [1.17, 7.81, 15.54], "O79": [2.94, 8.0, 11.27], "O80": [6.27, 12.86, 6.12], "W81": [-1.42, 7.84, 5.92], "W82": [4.03, 7.91, 9.56], "W83": [7.87, 10.92, 0.59], "W84": [3.64, 4.46, 5.19], "W85": [0.22, 6.38, 8.96], "W88": [7.42, 0.32, 5.71], "W91": [6.51, 0.97, 9.29], "W93": [8.07, -0.15, 2.19], "W95": [0.71, 2.23, 1.46], "W96": [-1.39, 11.51, 10.27], "W97": [1.25, 3.85, 11.24], "W100": [1.57, 9.48, 10.73], "W101": [4.64, 9.15, 0.5], "W103": [5.92, 11.82, 9.67], "W104": [3.23, 6.23, 12.08], "W106": [-3.13, 12.68, 14.94], "H108": [-1.25, 11.55, 8.5]}}, {"charge": "−1", "unpaired_electrons": 2, "carriers": "some trapped elsewhere in the film", "lowest_of_the_charges_tried_at_fermi_levels": "above 3.57 eV", "formation_energy_in_hse06_ev": 7.56, "formation_energy_in_r2scan_ev": 7.03, "correction_included_in_hse06_ev": 0.12, "bonds_of_the_added_H": "W at 1.75, W at 2.28 Å", "atoms_with_most_spin": [{"atom": "W94", "spin": 0.58, "from_the_added_atom_angstrom": 6.7, "bonds": "O at 1.74, O at 1.91, O at 1.96, O at 2.01, O at 2.03, O at 2.08 Å"}, {"atom": "W91", "spin": 0.58, "from_the_added_atom_angstrom": 6.7, "bonds": "O at 1.67, O at 1.91, O at 1.97, O at 1.99, O at 2.00 Å"}], "other_minima": [{"uncorrected_energy_over_this_in_hse06_ev": 0.13, "unpaired_electrons": 2}, {"uncorrected_energy_over_this_in_hse06_ev": 0.37, "unpaired_electrons": 0}], "unpaired_electrons_tried_in_either_method": [0, 2], "starts": {"HSE06": 3, "r²SCAN": 14}, "largest_force_ev_per_angstrom": 0.028, "relaxed_positions_of_atoms_that_moved_over_0.15_angstrom": {"O23": [2.53, 3.75, 4.36], "O26": [5.6, 7.63, 5.12], "O35": [6.43, 10.3, 5.62], "O39": [-1.01, 12.26, 6.18], "O47": [3.97, 9.82, 5.99], "O48": [-1.48, 9.55, 6.74], "O58": [-1.5, 3.91, 7.56], "O72": [-2.47, 10.45, 10.32], "O80": [6.22, 12.82, 6.13], "W92": [7.5, 9.14, 4.63], "W96": [-1.44, 11.78, 10.35], "W105": [5.17, 7.18, 3.41], "H108": [-1.3, 11.75, 8.61]}}]}